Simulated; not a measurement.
{"formula": "BaSbO2Cl", "space_group": "Cmcm", "property": "point defect", "of": {"defect": "S on Cl's site"}, "method": {"name": "HSE06 supercell at one k-point, with the atoms held where r²SCAN left them after a search in PBEsol, and corrected for its size", "program": "VASP 6.6.1, with our DFT code for the band gap and the permittivities, and pydefect 0.10.1 for the correction", "known_error": "Only two deep acceptors' levels were checked, which were 0.06 and 0.13 eV deeper than measured; it binds localised holes less deeply than our study in r²SCAN, by up to 2 eV in the widest gaps."}, "notes": ["Charges from +1 to −1 were calculated, in a supercell of 60 atoms whose images lie 11.1 Å apart. There, at one mean-value k-point, away from Γ, VASP relaxed ten defect structures with PBEsol, and then, with r²SCAN, the best at each charge that the defect held. A relaxation stops, often at its first step in the second functional, once it is predicted to gain under 4 meV more in the first or 8 meV in the second, and that gain is counted. One that runs out of steps may have up to 50 meV left. The size correction (after Kumagai and Oba) uses a static permittivity of 9.1 to 12.3 by axis.", "Only the nearest neighbours are listed, so longer bonds may be left out.", "The remaining notes are on the crystal's structure and ground state.", "The gap in r²SCAN is typically 20 to 30% too narrow, by our tests."], "caution": "Some of these results are doubtful; see the notes after them.", "values": {"host_band_gap_eV": 3.98, "stable_charges": [1, -1], "transition_levels": [{"charges": "+1/-1", "above_valence_band_eV": 1.23, "below_conduction_band_eV": 2.75}]}, "structure": {"cell": {"a": 5.88, "b": 12.924, "c": 5.544}, "sites": [["Ba", "4c", 0, 0.1278, 0.25], ["Sb", "4c", 0, 0.4311, 0.25], ["O", "8e", 0.2837, 0, 0], ["Cl", "4c", 0, 0.7518, 0.25]], "relaxed_in": "r²SCAN", "starting_structure": "a measured one from the Crystallography Open Database"}, "ground_state": {"method": "r²SCAN", "program": "our DFT code", "energy_above_hull_meV_per_atom": 0, "magnetic_order": "none"}, "notes_on_the_results": {"notes": ["VASP then ran HSE06 on four of the defect's structures and on the perfect cell, with the atoms held. Those are the states that were stable in r²SCAN or might become so, and the hybrid hasn't tested any other charge. The valence-band top is the perfect cell's highest level, moved by r²SCAN's step from its k-point to the true top, and the gap of 4.0 eV is HSE06's by our DFT code. These values leave out spin–orbit coupling, which narrows the ground state's gap by 0.02 eV.", "As the Fermi level rises through the gap, the defect's charge goes from +1 to −1. (+1/−1) lies 1.23 eV above the valence-band top and 2.75 eV below the conduction-band bottom. It takes more than one electron at once (negative U), and there the charge 0 lies 0.28 eV higher.", "Counting from the valence-band top, the study from r²SCAN's energies, in the same gap, has (+1/0) unsettled at 0.99 eV; (0/−1) at 1.25 eV. That study's energy at a charge of 0 isn't plain r²SCAN's, whose self-interaction tends to spread a carrier. The trapped hole's energy is taken from its orbital, as calculated in the same structure without that carrier.", "At a charge of −1, it has 4 Ba at 3.10 to 3.22 Å, 4 Sb at 3.60 to 3.72 Å and 8 O at 3.76 to 3.91 Å, where Cl had 4 Ba at 3.18 to 3.35 Å, 4 Sb at 3.64 to 3.74 Å and 8 O at 3.76 to 3.87 Å. At a charge of +1, it has 1 Sb at 2.35 Å, 3 Ba at 3.09 to 3.18 Å and 4 O at 3.16 to 4.03 Å, where Cl had 4 Ba at 3.18 to 3.35 Å, 4 Sb at 3.64 to 3.74 Å and 8 O at 3.76 to 3.87 Å (of which 1 Ba is now 4.83 Å away, 3 Sb are now 4.33 to 4.43 Å away and 4 O are now 4.25 to 4.93 Å away), and lies 1.5 Å off the site.", "With self-interaction taken out, the study in r²SCAN traps a hole 1.25 eV from the valence-band top, at a charge of 0. Methods can differ by half an eV or more on such a carrier, even on one structure.", "HSE06 often makes so wide a gap too narrow, by a few tenths of an eV or, in the widest, by over 2 eV, so levels may lie further from one edge or both than is given, and one just inside the true gap may be missed."]}, "run_times": {"this_property": ["Our DFT code, r²SCAN single point (10 atoms, 48 k-points): 7 s on 4 vCPUs (AMD EPYC).", "Our DFT code, HSE06 single point with band energies (10 atoms, 36 k-points, bands at 3 k-points): 43 s on 16 vCPUs (AMD EPYC).", "Our DFT code, r²SCAN single point with band energies (10 atoms, 90 k-points, bands at 4 k-points): 10 s on 4 vCPUs (AMD EPYC).", "Our DFT code, r²SCAN DFPT Γ-point phonons, permittivity and Born charges with their ground state (10 atoms, 48 k-points, further k-points of its own for the field's response): 26 s on 16 vCPUs (AMD EPYC).", "pydefect, finite-size charge corrections, 22 runs: 2 to 4 s each on 4 vCPUs, summing to 64 s.", "Its runs, timed or not, include those on the perfect crystal, and the semilocal search for the defect's structures."]}}